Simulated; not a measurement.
{"series": "Responses to fields and strains: Fluorite oxides with 1 La on cation sites and 1 F on anion sites, in a cell of 32 formula units, stress-free", "what_changes": "the host", "about": "These values are gathered from the members' own records, and the series may have further members that aren't given here. A pair of members is compared in the methods that have both. The methods disagree on it if two put it in opposite orders, each by more than any stated margin, and it's otherwise too close to tell if one is within that margin. Signs are counted likewise. A percentage is null where the mean size is within the margin. Agreement between methods doesn't show that they're right.", "quantities": [{"quantity": "the polar phase's mean static permittivity", "methods_and_checks": ["DFT, for one domain at 0 K, from structures that the learned potential PET-MAD proposed. Each functional has its own relaxations. Against measurements, the static permittivity of stress-free cells in r²SCAN+rVV10 had errors of −31 to +145% (8 values) in HfO2 and its alloys and −11 to +27% (6 values) in ZrO2 and its alloys."], "members": [{"member": "Hf0.5Zr0.5O2", "r²SCAN+rVV10": 23.4, "r²SCAN": 24.2, "PBEsol": 24.7, "LDA": 23.2, "HSE06": 23.2}, {"member": "HfO2", "r²SCAN+rVV10": 21.3, "r²SCAN": 22.0, "PBEsol": 22.6, "LDA": 21.4, "HSE06": 21.2}, {"member": "ZrO2", "r²SCAN+rVV10": 25.4, "r²SCAN": 26.3, "PBEsol": 26.8, "LDA": 24.9, "HSE06": 25.2}], "agreement": {"margin": 0.2, "all methods": {"on_each_member's_sign": {"agree": 3, "disagree": 0}, "on_each_pair's_order": {"agree": 3, "disagree": 0}}, "r²SCAN against r²SCAN+rVV10": {"on_each_member's_sign": {"agree": 3, "disagree": 0}, "on_each_pair's_order": {"agree": 3, "disagree": 0}, "mean_difference": 0.8, "mean_absolute_difference_as_percent_of_the_mean_size": 3.4, "mean_absolute_difference_in_changes_between_members_as_percent_of_their_mean_size": 4.9}, "PBEsol against r²SCAN+rVV10": {"on_each_member's_sign": {"agree": 3, "disagree": 0}, "on_each_pair's_order": {"agree": 3, "disagree": 0}, "mean_difference": 1.33, "mean_absolute_difference_as_percent_of_the_mean_size": 5.7, "mean_absolute_difference_in_changes_between_members_as_percent_of_their_mean_size": 2.4}, "LDA against r²SCAN+rVV10": {"on_each_member's_sign": {"agree": 3, "disagree": 0}, "on_each_pair's_order": {"agree": 3, "disagree": 0}, "mean_difference": -0.2, "mean_absolute_difference_as_percent_of_the_mean_size": 1.1, "mean_absolute_difference_in_changes_between_members_as_percent_of_their_mean_size": 14.6}, "HSE06 against r²SCAN+rVV10": {"on_each_member's_sign": {"agree": 3, "disagree": 0}, "on_each_pair's_order": {"agree": 3, "disagree": 0}, "mean_difference": -0.167, "mean_absolute_difference_as_percent_of_the_mean_size": 0.7, "mean_absolute_difference_in_changes_between_members_as_percent_of_their_mean_size": 2.4}}}, {"quantity": "the polar phase's e33, in C/m²", "methods_and_checks": ["DFT, for one domain at 0 K, from structures that the learned potential PET-MAD proposed. Each functional has its own relaxations. Signs are for an axis along the polarisation, as counted from the fluorite structure. This quantity wasn't checked against measurements in HfO2 or ZrO2."], "members": [{"member": "Hf0.5Zr0.5O2", "r²SCAN+rVV10": -1.6, "r²SCAN": -1.45, "PBEsol": -1.49, "LDA": -1.67, "HSE06": -1.4}, {"member": "HfO2", "r²SCAN+rVV10": -1.44, "r²SCAN": -1.31, "PBEsol": -1.37, "LDA": -1.51, "HSE06": -1.33}, {"member": "ZrO2", "r²SCAN+rVV10": -1.73, "r²SCAN": -1.54, "PBEsol": -1.6, "LDA": -1.82, "HSE06": -1.45}], "agreement": {"margin": 0.015, "all methods": {"on_each_member's_sign": {"agree": 3, "disagree": 0}, "on_each_pair's_order": {"agree": 3, "disagree": 0}}, "r²SCAN against r²SCAN+rVV10": {"on_each_member's_sign": {"agree": 3, "disagree": 0}, "on_each_pair's_order": {"agree": 3, "disagree": 0}, "mean_difference": 0.157, "mean_absolute_difference_as_percent_of_the_mean_size": 9.9, "mean_absolute_difference_in_changes_between_members_as_percent_of_their_mean_size": 20.7}, "PBEsol against r²SCAN+rVV10": {"on_each_member's_sign": {"agree": 3, "disagree": 0}, "on_each_pair's_order": {"agree": 3, "disagree": 0}, "mean_difference": 0.103, "mean_absolute_difference_as_percent_of_the_mean_size": 6.5, "mean_absolute_difference_in_changes_between_members_as_percent_of_their_mean_size": 20.7}, "LDA against r²SCAN+rVV10": {"on_each_member's_sign": {"agree": 3, "disagree": 0}, "on_each_pair's_order": {"agree": 3, "disagree": 0}, "mean_difference": -0.0767, "mean_absolute_difference_as_percent_of_the_mean_size": 4.8, "mean_absolute_difference_in_changes_between_members_as_percent_of_their_mean_size": 6.9}, "HSE06 against r²SCAN+rVV10": {"on_each_member's_sign": {"agree": 3, "disagree": 0}, "on_each_pair's_order": {"agree": 3, "disagree": 0}, "mean_difference": 0.197, "mean_absolute_difference_as_percent_of_the_mean_size": 12.4, "mean_absolute_difference_in_changes_between_members_as_percent_of_their_mean_size": 58.6}}}, {"quantity": "the polar phase's d33 with its plane clamped, in pm/V", "methods_and_checks": ["DFT, for one domain at 0 K, from structures that the learned potential PET-MAD proposed. Each functional has its own relaxations. Signs are for an axis along the polarisation, as counted from the fluorite structure. This quantity wasn't checked against measurements in HfO2 or ZrO2."], "members": [{"member": "Hf0.5Zr0.5O2", "r²SCAN+rVV10": -4.31, "r²SCAN": -3.84, "PBEsol": -4.13, "LDA": -4.49, "HSE06": -3.6}, {"member": "HfO2", "r²SCAN+rVV10": -3.72, "r²SCAN": -3.36, "PBEsol": -3.67, "LDA": -3.92, "HSE06": -3.34}, {"member": "ZrO2", "r²SCAN+rVV10": -4.81, "r²SCAN": -4.21, "PBEsol": -4.54, "LDA": -5.04, "HSE06": -3.79}], "agreement": {"margin": 0.05, "all methods": {"on_each_member's_sign": {"agree": 3, "disagree": 0}, "on_each_pair's_order": {"agree": 3, "disagree": 0}}, "r²SCAN against r²SCAN+rVV10": {"on_each_member's_sign": {"agree": 3, "disagree": 0}, "on_each_pair's_order": {"agree": 3, "disagree": 0}, "mean_difference": 0.477, "mean_absolute_difference_as_percent_of_the_mean_size": 11.1, "mean_absolute_difference_in_changes_between_members_as_percent_of_their_mean_size": 22.0}, "PBEsol against r²SCAN+rVV10": {"on_each_member's_sign": {"agree": 3, "disagree": 0}, "on_each_pair's_order": {"agree": 3, "disagree": 0}, "mean_difference": 0.167, "mean_absolute_difference_as_percent_of_the_mean_size": 3.9, "mean_absolute_difference_in_changes_between_members_as_percent_of_their_mean_size": 20.2}, "LDA against r²SCAN+rVV10": {"on_each_member's_sign": {"agree": 3, "disagree": 0}, "on_each_pair's_order": {"agree": 3, "disagree": 0}, "mean_difference": -0.203, "mean_absolute_difference_as_percent_of_the_mean_size": 4.8, "mean_absolute_difference_in_changes_between_members_as_percent_of_their_mean_size": 4.6}, "HSE06 against r²SCAN+rVV10": {"on_each_member's_sign": {"agree": 3, "disagree": 0}, "on_each_pair's_order": {"agree": 3, "disagree": 0}, "mean_difference": 0.703, "mean_absolute_difference_as_percent_of_the_mean_size": 16.4, "mean_absolute_difference_in_changes_between_members_as_percent_of_their_mean_size": 58.7}}}, {"quantity": "the tetragonal phase's mean static permittivity", "methods_and_checks": ["DFT, for one domain at 0 K, from structures that the learned potential PET-MAD proposed. Each functional has its own relaxations. Against measurements, the static permittivity of stress-free cells in r²SCAN+rVV10 had errors of −31 to +145% (8 values) in HfO2 and its alloys and −11 to +27% (6 values) in ZrO2 and its alloys."], "members": [{"member": "Hf0.5Zr0.5O2", "note": "In HSE06 the tetragonal cell has distorted with the cell's own period, and only 48% of the Hf and Zr that could have eight bonds keep them. That can halve its permittivity. The other methods are in a less distorted form.", "r²SCAN+rVV10": 62.2, "r²SCAN": 70.8, "PBEsol": 65.9, "LDA": 46.7, "HSE06": 36.4}, {"member": "HfO2", "note": "In every method the tetragonal cell has distorted with the cell's own period, and only 42 to 71% of the Hf and Zr that could have eight bonds keep them. That can halve its permittivity.", "r²SCAN+rVV10": 50.1, "r²SCAN": 44.2, "PBEsol": 49.0, "LDA": 42.7, "HSE06": 34.4}, {"member": "ZrO2", "r²SCAN+rVV10": 50.3, "r²SCAN": 58.8, "PBEsol": 53.5, "LDA": 41.0, "HSE06": 55.4}], "agreement": {"margin": 0.4, "all methods": {"on_each_member's_sign": {"agree": 3, "disagree": 0}, "on_each_pair's_order": {"agree": 1, "disagree": 2}}, "r²SCAN against r²SCAN+rVV10": {"on_each_member's_sign": {"agree": 3, "disagree": 0}, "on_each_pair's_order": {"agree": 2, "disagree": 0, "too_close_to_tell": 1}, "mean_difference": 3.73, "mean_absolute_difference_as_percent_of_the_mean_size": 14.1, "mean_absolute_difference_in_changes_between_members_as_percent_of_their_mean_size": 119.8}, "PBEsol against r²SCAN+rVV10": {"on_each_member's_sign": {"agree": 3, "disagree": 0}, "on_each_pair's_order": {"agree": 2, "disagree": 0, "too_close_to_tell": 1}, "mean_difference": 1.93, "mean_absolute_difference_as_percent_of_the_mean_size": 4.9, "mean_absolute_difference_in_changes_between_members_as_percent_of_their_mean_size": 39.7}, "LDA against r²SCAN+rVV10": {"on_each_member's_sign": {"agree": 3, "disagree": 0}, "on_each_pair's_order": {"agree": 2, "disagree": 0, "too_close_to_tell": 1}, "mean_difference": -10.7, "mean_absolute_difference_as_percent_of_the_mean_size": 19.8, "mean_absolute_difference_in_changes_between_members_as_percent_of_their_mean_size": 66.9}, "HSE06 against r²SCAN+rVV10": {"on_each_member's_sign": {"agree": 3, "disagree": 0}, "on_each_pair's_order": {"agree": 1, "disagree": 1, "too_close_to_tell": 1}, "mean_difference": -12.1, "mean_absolute_difference_as_percent_of_the_mean_size": 28.7, "mean_absolute_difference_in_changes_between_members_as_percent_of_their_mean_size": 255.4}}}, {"quantity": "the monoclinic phase's mean static permittivity", "methods_and_checks": ["DFT, for one domain at 0 K, from structures that the learned potential PET-MAD proposed. Each functional has its own relaxations. Against measurements, the static permittivity of stress-free cells in r²SCAN+rVV10 had errors of −31 to +145% (8 values) in HfO2 and its alloys and −11 to +27% (6 values) in ZrO2 and its alloys."], "members": [{"member": "Hf0.5Zr0.5O2", "r²SCAN+rVV10": 18.8, "r²SCAN": 19.2, "PBEsol": 19.7, "LDA": 18.7, "HSE06": 18.5}, {"member": "HfO2", "r²SCAN+rVV10": 17.6, "r²SCAN": 18.0, "PBEsol": 18.5, "LDA": 17.6, "HSE06": 17.3}, {"member": "ZrO2", "r²SCAN+rVV10": 20.0, "r²SCAN": 20.4, "PBEsol": 20.9, "LDA": 19.7, "HSE06": 19.6}], "agreement": {"margin": 0.2, "all methods": {"on_each_member's_sign": {"agree": 3, "disagree": 0}, "on_each_pair's_order": {"agree": 3, "disagree": 0}}, "r²SCAN against r²SCAN+rVV10": {"on_each_member's_sign": {"agree": 3, "disagree": 0}, "on_each_pair's_order": {"agree": 3, "disagree": 0}, "mean_difference": 0.4, "mean_absolute_difference_as_percent_of_the_mean_size": 2.1, "mean_absolute_difference_in_changes_between_members_as_percent_of_their_mean_size": 0.0}, "PBEsol against r²SCAN+rVV10": {"on_each_member's_sign": {"agree": 3, "disagree": 0}, "on_each_pair's_order": {"agree": 3, "disagree": 0}, "mean_difference": 0.9, "mean_absolute_difference_as_percent_of_the_mean_size": 4.8, "mean_absolute_difference_in_changes_between_members_as_percent_of_their_mean_size": 0.0}, "LDA against r²SCAN+rVV10": {"on_each_member's_sign": {"agree": 3, "disagree": 0}, "on_each_pair's_order": {"agree": 3, "disagree": 0}, "mean_difference": -0.133, "mean_absolute_difference_as_percent_of_the_mean_size": 0.7, "mean_absolute_difference_in_changes_between_members_as_percent_of_their_mean_size": 12.5}, "HSE06 against r²SCAN+rVV10": {"on_each_member's_sign": {"agree": 3, "disagree": 0}, "on_each_pair's_order": {"agree": 3, "disagree": 0}, "mean_difference": -0.333, "mean_absolute_difference_as_percent_of_the_mean_size": 1.8, "mean_absolute_difference_in_changes_between_members_as_percent_of_their_mean_size": 4.2}}}]}